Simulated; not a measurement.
{"formula": "NiInHfS3", "space_group": "P-1", "property": "band gap", "method": {"name": "HSE06, without phonons or spin–orbit coupling", "program": "dft", "known_error": "In our tests on 44 magnetic insulators of 3d metals, HSE06 missed the measured gap, mostly an edge of absorption, by 0.7 eV on average, and was usually too wide."}, "notes": ["The least direct gap is taken within one spin.", "HSE06 can open a false gap in a magnetic chalcogenide, pnictide or intermetallic compound of V, Cr, Fe, Co or Ni that is really a metal, or make a real gap far too wide: in one of our tests three times the measured one.", "HSE06 with spin–orbit coupling isn't set up here for magnets.", "Spin–orbit coupling, which is left out, may change this gap.", "Coordinates of k are in the reciprocal axes of the conventional cell.", "The remaining notes are on the crystal's structure and ground state.", "r²SCAN can give a metal moments that are too large, or that the real one lacks, and can choose the wrong order."], "caution": "The crystal's structure or ground state is in some doubt; see the notes after the results.", "structure": {"cell": {"a": 7.225, "b": 7.25, "c": 9.769, "alpha": 90.01, "beta": 90.41, "gamma": 104.73}, "sites": [["Ni", "2i", 0.0871, 0.0089, 0.2521], ["Ni", "2i", 0.0865, 0.5322, 0.2504], ["In", "2i", 0.4595, 0.1061, 0.7782], ["In", "2i", 0.493, 0.3727, 0.2746], ["Hf", "2i", 0.0003, 0.7521, 0.4932], ["Hf", "2i", 0.0011, 0.2525, 0.9944], ["S", "2i", 0.095, 0.7756, 0.7504], ["S", "2i", 0.1227, 0.2818, 0.7511], ["S", "2i", 0.2477, 0.5623, 0.4513], ["S", "2i", 0.2483, 0.5648, 0.0516], ["S", "2i", 0.2491, 0.0606, 0.0505], ["S", "2i", 0.2501, 0.0634, 0.453]], "relaxed_in": "r²SCAN", "starting_structure": "a calculated one from the Alexandria database"}, "values": {"band_gap_eV": 1.15, "gap_type": "between opposite spins", "valence_top_at": "Γ", "conduction_bottom_at": "zone-boundary point k = (0, 0, 0.5)", "least_direct_gap_eV": 1.3, "least_direct_gap_at": "zone-boundary point k = (0.5, 0, 0)", "band_gap_with_spin_orbit_eV": null, "sizes_of_the_largest_moments_within_atomic_spheres_μB": {"Ni": 0.9}}, "ground_state": {"method": "r²SCAN", "program": "dft", "energy_above_hull_meV_per_atom": 105, "band_gap_eV": 0.0, "band_gap_with_spin_orbit_eV": 0.0, "magnetic_order": "ferromagnetic", "kind_of_order_is_decided_in_this_method": false}, "notes_on_the_results": {"notes": ["The valence top is in the majority spin, and the conduction bottom in the other.", "The structure was relaxed as a metal's, since r²SCAN leaves it no gap.", "The remaining notes are on the crystal's structure and ground state.", "The crystal's relaxation began in space group Cmcm with 12 atoms in the primitive cell, and didn't keep that symmetry.", "The magnetic order is undecided, since the lowest states are too close to rank with confidence.", "The ground state's bands, in r²SCAN, touch or overlap only slightly, and that functional can close a real gap."]}, "run_times": {"this_property": ["HSE06 single point with band energies, 2 runs (24 atoms, 32 k-points, spin-polarised): 4.9 min (bands at 7 k-points) and 6.9 min (bands at 12 k-points) on 32 vCPUs (Intel Xeon)."]}}